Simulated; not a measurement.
{"formula": "Cu3NbO4", "space_group": "I-42m", "property": "Seebeck coefficient against doping and temperature", "of": {"carriers": "holes"}, "method": {"name": "Boltzmann equation at a constant relaxation time, on HSE06's bands with spin–orbit coupling, as our own script fitted them to its levels and r²SCAN's", "program": "The DFT code and BoltzTraP2 26.3.1", "known_error": "In our tests on five undoped semimetals at 300 K, it had the wrong sign in two, and missed the measured coefficients by 8 to 79 μV/K, while it gave another, Fe₂VAl, a false gap of about 1 eV. In later tests with the DFT code on ScAs and WSi₂, whose bands overlap by over 1 eV, it had the right signs, and missed their small coefficients by up to 7 μV/K. In our tests on 16 doped crystals with gaps under 1 eV in r²SCAN, it missed 66 measured coefficients by 20 μV/K in the median, and nine in ten by under 70."}, "notes": ["BoltzTraP2 interpolated the bands from 102 k-points that symmetry leaves distinct, and misses further points near the edges by about 2 meV.", "Each mass is that of one parabolic band with as many holes and the same conductivity or Seebeck coefficient.", "The values without an axis are for grains of all orientations side by side.", "While one sign of carrier conducts, the coefficient depends on how the relaxation time changes with energy, and not on its length. The second set of values has scattering in proportion to the density of states, which in doped crystals missed measurements by more, nearly always falling short, and sometimes had the wrong sign.", "Doping only moves the Fermi level in the static crystal's bands, which is crude at 10²¹ per cm³. Phonon drag and polarons are left out, and whether the crystal can be so doped or so heated isn't calculated.", "The remaining notes are on the crystal's structure and ground state.", "r²SCAN binds monovalent Cu in oxides too weakly against divalent Cu and the metal, by about 0.1 eV for each Cu atom in our test against measurement. So it makes Cu₂O unstable against CuO and Cu, though the real one is stable.", "r²SCAN puts Cu's and Ag's filled d levels too high, so such a compound's gap is typically 0.8 to 1.5 eV too narrow, and can close."], "caution": "Some of these results are doubtful; see the notes after them.", "structure": {"cell": {"a": 4.65, "c": 9.142}, "sites": [["Cu", "2a", 0, 0, 0], ["Cu", "4d", 0, 0.5, 0.25], ["Nb", "2b", 0, 0, 0.5], ["O", "8i", 0.2347, 0.2347, 0.3816]], "relaxed_in": "r²SCAN", "starting_structure": "a calculated one from the Open Quantum Materials Database"}, "values": {"net_doping_per_cm3": [1e+18, 1e+19, 1e+20, 1e+21], "seebeck_coefficient_microvolt_per_K": {"300 K": [747, 549, 352, 163], "600 K": [818, 620, 422, 225], "900 K": [692, 657, 461, 263]}, "seebeck_coefficient_with_scattering_by_density_of_states_microvolt_per_K": {"300 K": [685, 487, 291, 110], "600 K": [771, 572, 374, 179], "900 K": [-694, 520, 421, 224]}, "seebeck_coefficient_by_axis_microvolt_per_K": {"a": {"300 K": [746, 547, 350, 163], "600 K": [823, 625, 427, 231], "900 K": [654, 663, 467, 269]}, "c": {"300 K": [749, 550, 353, 163], "600 K": [813, 615, 416, 219], "900 K": [734, 652, 454, 256]}}, "conductivity_over_relaxation_time_1e18_per_ohm_m_s": {"300 K": [0.008, 0.08, 0.8, 7.2], "600 K": [0.0047, 0.047, 0.47, 4.3], "900 K": [0.0034, 0.031, 0.31, 2.9]}, "conductivity_over_relaxation_time_by_axis_1e18_per_ohm_m_s": {"a": {"300 K": [0.0059, 0.059, 0.59, 5.3], "600 K": [0.0036, 0.036, 0.35, 3.3], "900 K": [0.0027, 0.024, 0.24, 2.2]}, "c": {"300 K": [0.012, 0.12, 1.2, 11], "600 K": [0.0071, 0.071, 0.7, 6.5], "900 K": [0.0048, 0.045, 0.45, 4.2]}}, "undoped_seebeck_coefficient_microvolt_per_K": {"900 K": -669}, "undoped_seebeck_coefficient_with_scattering_by_density_of_states_microvolt_per_K": {"900 K": -724}, "undoped_seebeck_coefficient_by_axis_microvolt_per_K": {"a": {"900 K": -692}, "c": {"900 K": -626}}, "undoped_conductivity_over_relaxation_time_1e18_per_ohm_m_s": {"900 K": 0.0042}, "undoped_conductivity_over_relaxation_time_by_axis_1e18_per_ohm_m_s": {"a": {"900 K": 0.0042}, "c": {"900 K": 0.0044}}, "undoped_carriers_of_each_sign_per_cm3": {"900 K": 7.6e+16}, "fermi_level_below_the_valence_band_top_eV": {"300 K": [-0.16, -0.1, -0.04, 0.03], "600 K": [-0.39, -0.27, -0.15, -0.03], "900 K": [-0.65, -0.47, -0.29, -0.11]}, "conductivity_mass_in_electron_masses": {"300 K": [3.5, 3.5, 3.5, 3.9], "600 K": [5.9, 6.0, 6.0, 6.5], "900 K": [9.1, 9.1, 9.2, 9.7]}, "seebeck_mass_in_electron_masses": {"300 K": [7.1, 7.1, 7.1, 6.9], "600 K": [6.2, 6.2, 6.2, 5.9], "900 K": [5.6, 5.6, 5.6, 5.4]}, "highest_power_factor_over_relaxation_time_1e10_W_per_m_K2_s": {"300 K": 19, "600 K": 22, "900 K": 20}, "doping_at_that_power_factor_per_cm3": {"300 K": 9e+20, "600 K": 1e+21, "900 K": 1e+21}, "seebeck_coefficient_at_that_power_factor_microvolt_per_K": {"300 K": 172, "600 K": 225, "900 K": 263}, "gap_of_these_bands_eV": 1.35}, "ground_state": {"method": "r²SCAN", "program": "dft", "energy_above_hull_meV_per_atom": 206, "magnetic_order": "none"}, "notes_on_the_results": {"notes": ["The bands are r²SCAN's, corrected by a fit to HSE06's own levels at 56 k-points. Near the edges the fit misses a point that is left out of it by about 5 meV, on average.", "The bands have a gap of 1.35 eV, against an overlap of 0.03 eV in r²SCAN with spin–orbit coupling.", "Within 0.3 eV of their top, the valence bands have maxima at a point near k = (0.31, 0, 0) (4 valleys, in one spin–orbit branch), at a point near k = (0.37, 0, 0) (4 valleys, in one spin–orbit branch, 0.01 eV lower), at the zone-boundary point k = (0, 0, 1) (one valley, 0.08 eV lower), at the zone-boundary point k = (0.5, 0.5, 0.5) (2 valleys, 0.12 eV lower) and further off at other points. Here k is in the reciprocal axes of the conventional cell. Valleys with a barrier of under 15 meV between them count as one. Where the coupling parts the spins, a valley that is named for a point may lie beside it.", "If the real crystal has a gap, even HSE06 may leave it too narrow or closed, since the structure was relaxed without one, which can move the bonds that set it.", "The undoped crystal's own electrons and holes change the coefficient by 10 μV/K or more up to 10¹⁸ per cm³ at 900 K, and the second set's often at heavier doping and lower temperature too. Those values hang on the gap, and on giving electrons and holes the same relaxation time.", "The undoped values hang on the gap, and the coefficient above all on the assumption that electrons and holes have the same relaxation time. At 900 K they hold only for a perfect crystal, since a real one's defects can outnumber so few carriers. At 900 K the coefficient can be tens of μV/K off, since the sums count no state over 18 kT from the Fermi level. At 300 and 600 K the gap is too wide for the sums to give them.", "The highest power factor is sought among the dopings of 10¹⁷ to 10²¹ per cm³ that give the coefficient the carriers' own sign, and leave the Fermi level within 0.5 eV of the gap. At 600 and 900 K it is still rising at one of those limits."]}, "run_times": {"this_property": ["r²SCAN+SOC single point with band energies, 5 runs (8 atoms, 600 k-points): from 7 s (bands at 8 k-points) to 22 s (bands at 13 k-points) on 16 vCPUs, summing to 56 s.", "Gaussian-process model of a hybrid's correction to the bands, 3 runs: 2 to 3 s each on 4 vCPUs (AMD EPYC), summing to 7 s.", "HSE06+SOC single point with band energies, 2 runs (8 atoms, 32 k-points, light settings): 77 s (bands at 20 k-points) and 1.9 min (bands at 28 k-points) on 16 vCPUs (Intel Xeon).", "BoltzTraP2, band interpolation and Boltzmann transport (8 atoms, 20 bands, 102 irreducible k-points): 16 s on 4 vCPUs (AMD EPYC).", "BoltzTraP2, band interpolation and search for valleys (8 atoms, 20 bands, 102 irreducible k-points): 5 s on 4 vCPUs (AMD EPYC).", "Together these used 68 vCPU-minutes."]}}